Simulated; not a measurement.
{"series": "Hf0.5Zr0.5O2 with n Ga on cation sites and n Ta on cation sites, in a cell of 32 formula units, stress-free", "what_changes": "the number n", "about": "These values are gathered from the members' own records, and the series may have further members that aren't given here. A pair of members is compared in the methods that have both. The methods disagree on it if two put it in opposite orders, each by more than any stated margin, and it's otherwise too close to tell if one is within that margin. Signs are counted likewise. A percentage is null where the mean size is within the margin. Agreement between methods doesn't show that they're right.", "quantities": [{"quantity": "the monoclinic (P2₁/c) phase's energy over the polar phase's, in meV per formula unit", "methods_and_checks": ["DFT, from structures that the learned potential PET-MAD proposed. Each semilocal functional has its own relaxations, and any other method is a single point on those of r²SCAN+rVV10. The nearest checks against measurements follow, for r²SCAN+rVV10. The tetragonal phase's energy over the monoclinic's at 0 K, against the heats of that change in hot HfO2 and ZrO2: 28% too high on 2 values (mark 30%); the change is 98% off. This missed our marks. Whether the dopants with which one lab found a high remanent polarisation (Y, La, Sr, Ba, Nd, Sm and Er) favour polar over monoclinic HfO2, at 6.25%, more than those with a low one (Al, Ga, In, Mg, Co and Ni): 42 of 42 pairs go the right way. This met our marks. The order within either group wasn't tested. Which way HfO2's phases move with more Y, Sr, Ba, Mg or Ce, against experiment: 5 of 6 go the right way. This met our marks. The wrong one is Mg's."], "members": [{"member": "n = 0 (Hf16Zr16O64)", "r²SCAN+rVV10": -38.9, "r²SCAN": -55.7, "PBEsol": -56.4, "LDA": -44.2, "HSE06": -65.6}, {"member": "n = 1 (Hf15Zr15GaTaO64)", "r²SCAN+rVV10": -38.7, "r²SCAN": -54.9, "PBEsol": -55.7, "LDA": -44.0, "HSE06": -65.3}, {"member": "n = 2 (Hf14Zr14Ga2Ta2O64)", "r²SCAN+rVV10": -35.7, "r²SCAN": -51.7, "PBEsol": -52.4, "LDA": -41.0, "HSE06": -63.2}, {"member": "n = 4 (Hf12Zr12Ga4Ta4O64)", "r²SCAN+rVV10": -40.9, "r²SCAN": -51.7, "PBEsol": -55.6, "LDA": -47.0, "HSE06": -65.1}], "agreement": {"margin": 2.0, "all methods": {"on_each_member's_sign": {"agree": 4, "disagree": 0}, "on_each_pair's_order": {"agree": 2, "disagree": 2, "too_close_to_tell": 2}}, "r²SCAN against r²SCAN+rVV10": {"on_each_member's_sign": {"agree": 4, "disagree": 0}, "on_each_pair's_order": {"agree": 2, "disagree": 1, "too_close_to_tell": 3}, "mean_difference": -15.0, "mean_absolute_difference_as_percent_of_the_mean_size": 38.8, "mean_absolute_difference_in_changes_between_members_as_percent_of_their_mean_size": 115.2}, "PBEsol against r²SCAN+rVV10": {"on_each_member's_sign": {"agree": 4, "disagree": 0}, "on_each_pair's_order": {"agree": 3, "disagree": 0, "too_close_to_tell": 3}, "mean_difference": -16.5, "mean_absolute_difference_as_percent_of_the_mean_size": 42.7, "mean_absolute_difference_in_changes_between_members_as_percent_of_their_mean_size": 55.1}, "LDA against r²SCAN+rVV10": {"on_each_member's_sign": {"agree": 4, "disagree": 0}, "on_each_pair's_order": {"agree": 4, "disagree": 0, "too_close_to_tell": 2}, "mean_difference": -5.5, "mean_absolute_difference_as_percent_of_the_mean_size": 14.3, "mean_absolute_difference_in_changes_between_members_as_percent_of_their_mean_size": 15.2}, "HSE06 against r²SCAN+rVV10": {"on_each_member's_sign": {"agree": 4, "disagree": 0}, "on_each_pair's_order": {"agree": 2, "disagree": 0, "too_close_to_tell": 4}, "mean_difference": -26.2, "mean_absolute_difference_as_percent_of_the_mean_size": 68.1, "mean_absolute_difference_in_changes_between_members_as_percent_of_their_mean_size": 63.3}}}, {"quantity": "the tetragonal (P4₂/nmc) phase's energy over the polar phase's, in meV per formula unit", "methods_and_checks": ["DFT, from structures that the learned potential PET-MAD proposed. Each semilocal functional has its own relaxations, and any other method is a single point on those of r²SCAN+rVV10. The nearest checks against measurements follow, for r²SCAN+rVV10. The tetragonal phase's energy over the monoclinic's at 0 K, against the heats of that change in hot HfO2 and ZrO2: 28% too high on 2 values (mark 30%); the change is 98% off. This missed our marks. Whether the dopants with which one lab found a high remanent polarisation (Y, La, Sr, Ba, Nd, Sm and Er) favour polar over monoclinic HfO2, at 6.25%, more than those with a low one (Al, Ga, In, Mg, Co and Ni): 42 of 42 pairs go the right way. This met our marks. The order within either group wasn't tested. Which way HfO2's phases move with more Y, Sr, Ba, Mg or Ce, against experiment: 5 of 6 go the right way. This met our marks. The wrong one is Mg's."], "members": [{"member": "n = 0 (Hf16Zr16O64)", "r²SCAN+rVV10": 53.9, "r²SCAN": 56.4, "PBEsol": 50.5, "LDA": 39.2, "HSE06": 54.2}, {"member": "n = 1 (Hf15Zr15GaTaO64)", "r²SCAN+rVV10": 35.4, "r²SCAN": 36.4, "PBEsol": 33.9, "LDA": 24.1, "HSE06": 34.9}, {"member": "n = 2 (Hf14Zr14Ga2Ta2O64)", "note": "Its own record lists a doubt. Of the Hf and Zr that could have eight bonds in the tetragonal cell, fewer keep them in r²SCAN (25%) and PBEsol (46%) than in r²SCAN+rVV10 (82%). So that cell has distorted there, and part of the difference between the functionals is one of structure.", "r²SCAN+rVV10": 20.9, "PBEsol": 20.0, "LDA": 15.4, "HSE06": 16.7}, {"member": "n = 4 (Hf12Zr12Ga4Ta4O64)", "note": "Its own record lists a doubt. Of the Hf and Zr that could have eight bonds in the tetragonal cell, fewer keep them in r²SCAN (46%) than in r²SCAN+rVV10 (71%). So that cell has distorted there, and part of the difference between the functionals is one of structure.", "r²SCAN+rVV10": -8.9, "PBEsol": -6.8, "LDA": -12.0, "HSE06": -9.6}]}, {"quantity": "the polar phase's gap, in eV", "methods_and_checks": ["DFT, from structures that the learned potential PET-MAD proposed. Each semilocal functional has its own relaxations, and any other method is a single point on those of r²SCAN+rVV10. The gap counts a defect's level. The nearest checks against measurements follow. The HSE06 gap, against a film of Hf0.5Zr0.5O2: 6% too high on 1 value (mark 10%). This met our marks."], "members": [{"member": "n = 0 (Hf16Zr16O64)", "r²SCAN+rVV10": 4.58, "r²SCAN": 4.58, "PBEsol": 4.03, "LDA": 4.05, "HSE06": 5.72}, {"member": "n = 1 (Hf15Zr15GaTaO64)", "r²SCAN+rVV10": 4.17, "r²SCAN": 4.19, "PBEsol": 3.67, "LDA": 3.66, "HSE06": 5.31}, {"member": "n = 2 (Hf14Zr14Ga2Ta2O64)", "r²SCAN+rVV10": 4.24, "r²SCAN": 4.25, "PBEsol": 3.73, "LDA": 3.72, "HSE06": 5.38}, {"member": "n = 4 (Hf12Zr12Ga4Ta4O64)", "r²SCAN+rVV10": 4.03, "r²SCAN": 4.23, "PBEsol": 3.53, "LDA": 3.5, "HSE06": 5.18}], "agreement": {"margin": 0.03, "all methods": {"on_each_member's_sign": {"agree": 4, "disagree": 0}, "on_each_pair's_order": {"agree": 4, "disagree": 1, "too_close_to_tell": 1}}, "r²SCAN against r²SCAN+rVV10": {"on_each_member's_sign": {"agree": 4, "disagree": 0}, "on_each_pair's_order": {"agree": 4, "disagree": 1, "too_close_to_tell": 1}, "mean_difference": 0.0575, "mean_absolute_difference_as_percent_of_the_mean_size": 1.4, "mean_absolute_difference_in_changes_between_members_as_percent_of_their_mean_size": 35.5}, "PBEsol against r²SCAN+rVV10": {"on_each_member's_sign": {"agree": 4, "disagree": 0}, "on_each_pair's_order": {"agree": 6, "disagree": 0}, "mean_difference": -0.515, "mean_absolute_difference_as_percent_of_the_mean_size": 12.1, "mean_absolute_difference_in_changes_between_members_as_percent_of_their_mean_size": 9.3}, "LDA against r²SCAN+rVV10": {"on_each_member's_sign": {"agree": 4, "disagree": 0}, "on_each_pair's_order": {"agree": 6, "disagree": 0}, "mean_difference": -0.523, "mean_absolute_difference_as_percent_of_the_mean_size": 12.3, "mean_absolute_difference_in_changes_between_members_as_percent_of_their_mean_size": 4.1}, "HSE06 against r²SCAN+rVV10": {"on_each_member's_sign": {"agree": 4, "disagree": 0}, "on_each_pair's_order": {"agree": 6, "disagree": 0}, "mean_difference": 1.14, "mean_absolute_difference_as_percent_of_the_mean_size": 26.9, "mean_absolute_difference_in_changes_between_members_as_percent_of_their_mean_size": 1.7}}}, {"quantity": "the barrier to uniform reversal by the tetragonal structure, in meV per formula unit", "methods_and_checks": ["DFT, from structures that the learned potential PET-MAD proposed. Each semilocal functional has its own relaxations, and any other method is a single point on those of r²SCAN+rVV10. A barrier is its top over the starting state, so it leaves out the larger climb from any lower structure on the way. Barriers have no measured values. The nearest checks against measurements follow, for r²SCAN+rVV10. The steepest slope of a uniform reversal's energy against its polarisation, on the route where it's least, against the coercive fields along c of (111) HfO2 films with Ce, Y or Zr: 7.7 times as large on 5 values (mark 50%). This missed our marks. Films switch by nuclei and moving walls."], "members": [{"member": "n = 0 (Hf16Zr16O64)", "r²SCAN+rVV10": 62.2, "r²SCAN": 61.1, "PBEsol": 59.2, "LDA": 56.9, "HSE06": 59.4}, {"member": "n = 1 (Hf15Zr15GaTaO64)", "r²SCAN+rVV10": 46.3, "r²SCAN": 43.8, "PBEsol": 45.0, "LDA": 42.7, "HSE06": 42.3}, {"member": "n = 2 (Hf14Zr14Ga2Ta2O64)", "r²SCAN+rVV10": 38.0, "r²SCAN": 37.1, "PBEsol": 37.3, "LDA": 37.4, "HSE06": 31.4}, {"member": "n = 4 (Hf12Zr12Ga4Ta4O64)", "note": "Its own record lists a doubt. In r²SCAN, the reversed state of the route by the tetragonal structure relaxed to a structure nearer to the Pbcn phase.", "r²SCAN+rVV10": 19.5, "PBEsol": 20.2, "LDA": 21.5, "HSE06": 13.2}], "agreement": {"margin": 2.0, "all methods": {"on_each_member's_sign": {"agree": 4, "disagree": 0}, "on_each_pair's_order": {"agree": 6, "disagree": 0}}, "PBEsol against r²SCAN+rVV10": {"on_each_member's_sign": {"agree": 4, "disagree": 0}, "on_each_pair's_order": {"agree": 6, "disagree": 0}, "mean_difference": -1.08, "mean_absolute_difference_as_percent_of_the_mean_size": 3.4, "mean_absolute_difference_in_changes_between_members_as_percent_of_their_mean_size": 8.6}, "LDA against r²SCAN+rVV10": {"on_each_member's_sign": {"agree": 4, "disagree": 0}, "on_each_pair's_order": {"agree": 6, "disagree": 0}, "mean_difference": -1.88, "mean_absolute_difference_as_percent_of_the_mean_size": 6.9, "mean_absolute_difference_in_changes_between_members_as_percent_of_their_mean_size": 18.3}, "HSE06 against r²SCAN+rVV10": {"on_each_member's_sign": {"agree": 4, "disagree": 0}, "on_each_pair's_order": {"agree": 6, "disagree": 0}, "mean_difference": -4.93, "mean_absolute_difference_as_percent_of_the_mean_size": 11.9, "mean_absolute_difference_in_changes_between_members_as_percent_of_their_mean_size": 10.0}, "r²SCAN against r²SCAN+rVV10": {"on_each_member's_sign": {"agree": 3, "disagree": 0}, "on_each_pair's_order": {"agree": 3, "disagree": 0}, "mean_difference": -1.5, "mean_absolute_difference_as_percent_of_the_mean_size": 3.1, "mean_absolute_difference_in_changes_between_members_as_percent_of_their_mean_size": 6.6}}}, {"quantity": "the barrier to uniform reversal across the cation planes, in meV per formula unit", "methods_and_checks": ["DFT, from structures that the learned potential PET-MAD proposed. Each semilocal functional has its own relaxations, and any other method is a single point on those of r²SCAN+rVV10. A barrier is its top over the starting state, so it leaves out the larger climb from any lower structure on the way. Barriers have no measured values. The nearest checks against measurements follow, for r²SCAN+rVV10. The steepest slope of a uniform reversal's energy against its polarisation, on the route where it's least, against the coercive fields along c of (111) HfO2 films with Ce, Y or Zr: 7.7 times as large on 5 values (mark 50%). This missed our marks. Films switch by nuclei and moving walls."], "members": [{"member": "n = 0 (Hf16Zr16O64)", "r²SCAN+rVV10": 148.2, "r²SCAN": 161.8, "PBEsol": 152.4, "LDA": 148.3, "HSE06": 181.5}, {"member": "n = 1 (Hf15Zr15GaTaO64)", "r²SCAN+rVV10": 144.5, "r²SCAN": 158.8, "PBEsol": 148.2, "LDA": 143.3, "HSE06": 178.1}, {"member": "n = 2 (Hf14Zr14Ga2Ta2O64)", "r²SCAN+rVV10": 140.7, "r²SCAN": 155.0, "PBEsol": 143.2, "LDA": 138.6, "HSE06": 173.6}, {"member": "n = 4 (Hf12Zr12Ga4Ta4O64)", "note": "Its own record lists a doubt. In r²SCAN the band across the cation planes settled on another way than in r²SCAN+rVV10, so its top (154.9 meV per formula unit) isn't counted as this route's barrier.", "r²SCAN+rVV10": 134.3, "PBEsol": 134.4, "LDA": 126.9, "HSE06": 169.2}], "agreement": {"margin": 2.0, "all methods": {"on_each_member's_sign": {"agree": 4, "disagree": 0}, "on_each_pair's_order": {"agree": 6, "disagree": 0}}, "PBEsol against r²SCAN+rVV10": {"on_each_member's_sign": {"agree": 4, "disagree": 0}, "on_each_pair's_order": {"agree": 6, "disagree": 0}, "mean_difference": 2.62, "mean_absolute_difference_as_percent_of_the_mean_size": 1.8, "mean_absolute_difference_in_changes_between_members_as_percent_of_their_mean_size": 29.7}, "LDA against r²SCAN+rVV10": {"on_each_member's_sign": {"agree": 4, "disagree": 0}, "on_each_pair's_order": {"agree": 6, "disagree": 0}, "mean_difference": -2.65, "mean_absolute_difference_as_percent_of_the_mean_size": 1.9, "mean_absolute_difference_in_changes_between_members_as_percent_of_their_mean_size": 51.4}, "HSE06 against r²SCAN+rVV10": {"on_each_member's_sign": {"agree": 4, "disagree": 0}, "on_each_pair's_order": {"agree": 6, "disagree": 0}, "mean_difference": 33.7, "mean_absolute_difference_as_percent_of_the_mean_size": 23.7, "mean_absolute_difference_in_changes_between_members_as_percent_of_their_mean_size": 13.8}, "r²SCAN against r²SCAN+rVV10": {"on_each_member's_sign": {"agree": 3, "disagree": 0}, "on_each_pair's_order": {"agree": 3, "disagree": 0}, "mean_difference": 14.1, "mean_absolute_difference_as_percent_of_the_mean_size": 9.7, "mean_absolute_difference_in_changes_between_members_as_percent_of_their_mean_size": 9.3}}}, {"quantity": "the barrier on the lowest free path found, in meV per formula unit", "methods_and_checks": ["DFT, from structures that the learned potential PET-MAD proposed. Each semilocal functional has its own relaxations, and any other method is a single point on those of r²SCAN+rVV10. A barrier is its top over the starting state, so it leaves out the larger climb from any lower structure on the way. On a free path the rows of atoms needn't reverse in step, so its barrier depends on the cell's size. The main method is r²SCAN+rVV10. The other methods have only the saddle that is highest in the main one. Barriers have no measured values. The nearest checks against measurements follow, for r²SCAN+rVV10. The steepest slope of a uniform reversal's energy against its polarisation, on the route where it's least, against the coercive fields along c of (111) HfO2 films with Ce, Y or Zr: 7.7 times as large on 5 values (mark 50%). This missed our marks. Films switch by nuclei and moving walls."], "members": [{"member": "n = 0 (Hf16Zr16O64)", "r²SCAN+rVV10": 56.8, "r²SCAN": 61.4, "PBEsol": 56.3, "LDA": 55.9}, {"member": "n = 1 (Hf15Zr15GaTaO64)", "r²SCAN+rVV10": 40.4, "r²SCAN": 40.1, "PBEsol": 38.8, "LDA": 33.8, "HSE06": 38.8}, {"member": "n = 2 (Hf14Zr14Ga2Ta2O64)", "r²SCAN+rVV10": 29.2, "r²SCAN": 25.2, "PBEsol": 28.3, "LDA": 28.9, "HSE06": 23.5}, {"member": "n = 4 (Hf12Zr12Ga4Ta4O64)", "note": "Its own record lists a doubt. The structure found as the free path's top lies no higher than an end of its path in HSE06 (-1.3 meV per formula unit), so it's no top there, and isn't given as a barrier. The free path's top lies at -0.17 eV a cell in PET-MAD and 0.18 in r²SCAN+rVV10, where an atom has moved 0.36 Å from the path. So the search is a poor guide here, and it wasn't tested that this saddle still joins the two states.", "r²SCAN+rVV10": 5.4, "r²SCAN": 3.6, "PBEsol": 6.3, "LDA": 9.3}]}, {"quantity": "the polarisation that reverses by the tetragonal structure, in μC/cm²", "methods_and_checks": ["DFT, from structures that the learned potential PET-MAD proposed. Each semilocal functional has its own relaxations, and any other method is a single point on those of r²SCAN+rVV10. The nearest checks against measurements follow, for r²SCAN+rVV10. The polarisation by the tetragonal route, against spontaneous ones inferred from Y-doped HfO2 films: 12% off on 3 values (mark 20%). This met our marks. That polarisation, against √3 times the remanent one of (111) HfO2 films with Ce, Y or Zr: 2.1 times as large on 5 values (mark 20%); the changes are 46% off; 2 of 2 go the right way. This missed our marks. A remanent value counts only the part of a film that is polar and switches."], "members": [{"member": "n = 0 (Hf16Zr16O64)", "r²SCAN+rVV10": 53.8, "r²SCAN": 52.0, "PBEsol": 54.5, "LDA": 56.7}, {"member": "n = 1 (Hf15Zr15GaTaO64)", "r²SCAN+rVV10": 51.8, "r²SCAN": 49.6, "PBEsol": 52.5, "LDA": 55.1}, {"member": "n = 2 (Hf14Zr14Ga2Ta2O64)", "r²SCAN+rVV10": 49.7, "r²SCAN": 47.0, "PBEsol": 50.4, "LDA": 53.2}, {"member": "n = 4 (Hf12Zr12Ga4Ta4O64)", "note": "Its own record lists a doubt. In r²SCAN, the reversed state of the route by the tetragonal structure relaxed to a structure nearer to the Pbcn phase.", "r²SCAN+rVV10": 35.3, "PBEsol": 36.8, "LDA": 44.9}], "agreement": {"margin": 0.3, "all methods": {"on_each_member's_sign": {"agree": 4, "disagree": 0}, "on_each_pair's_order": {"agree": 6, "disagree": 0}}, "PBEsol against r²SCAN+rVV10": {"on_each_member's_sign": {"agree": 4, "disagree": 0}, "on_each_pair's_order": {"agree": 6, "disagree": 0}, "mean_difference": 0.9, "mean_absolute_difference_as_percent_of_the_mean_size": 1.9, "mean_absolute_difference_in_changes_between_members_as_percent_of_their_mean_size": 4.2}, "LDA against r²SCAN+rVV10": {"on_each_member's_sign": {"agree": 4, "disagree": 0}, "on_each_pair's_order": {"agree": 6, "disagree": 0}, "mean_difference": 4.83, "mean_absolute_difference_as_percent_of_the_mean_size": 10.1, "mean_absolute_difference_in_changes_between_members_as_percent_of_their_mean_size": 35.2}, "r²SCAN against r²SCAN+rVV10": {"on_each_member's_sign": {"agree": 3, "disagree": 0}, "on_each_pair's_order": {"agree": 3, "disagree": 0}, "mean_difference": -2.23, "mean_absolute_difference_as_percent_of_the_mean_size": 4.3, "mean_absolute_difference_in_changes_between_members_as_percent_of_their_mean_size": 22.0}}}, {"quantity": "the polarisation that reverses across the cation planes, in μC/cm²", "methods_and_checks": ["DFT, from structures that the learned potential PET-MAD proposed. Each semilocal functional has its own relaxations, and any other method is a single point on those of r²SCAN+rVV10. The nearest checks against measurements follow, for r²SCAN+rVV10. The polarisation by the tetragonal route, against spontaneous ones inferred from Y-doped HfO2 films: 12% off on 3 values (mark 20%). This met our marks. That polarisation, against √3 times the remanent one of (111) HfO2 films with Ce, Y or Zr: 2.1 times as large on 5 values (mark 20%); the changes are 46% off; 2 of 2 go the right way. This missed our marks. A remanent value counts only the part of a film that is polar and switches."], "members": [{"member": "n = 0 (Hf16Zr16O64)", "r²SCAN+rVV10": 67.3, "r²SCAN": 68.5, "PBEsol": 67.0, "LDA": 66.7}, {"member": "n = 1 (Hf15Zr15GaTaO64)", "r²SCAN+rVV10": 69.9, "r²SCAN": 71.4, "PBEsol": 69.4, "LDA": 68.9}, {"member": "n = 2 (Hf14Zr14Ga2Ta2O64)", "r²SCAN+rVV10": 72.3, "r²SCAN": 74.7, "PBEsol": 71.8, "LDA": 71.1}, {"member": "n = 4 (Hf12Zr12Ga4Ta4O64)", "r²SCAN+rVV10": 80.1, "r²SCAN": 92.7, "PBEsol": 78.6, "LDA": 76.4}], "agreement": {"margin": 0.3, "all methods": {"on_each_member's_sign": {"agree": 4, "disagree": 0}, "on_each_pair's_order": {"agree": 6, "disagree": 0}}, "r²SCAN against r²SCAN+rVV10": {"on_each_member's_sign": {"agree": 4, "disagree": 0}, "on_each_pair's_order": {"agree": 6, "disagree": 0}, "mean_difference": 4.43, "mean_absolute_difference_as_percent_of_the_mean_size": 6.1, "mean_absolute_difference_in_changes_between_members_as_percent_of_their_mean_size": 86.0}, "PBEsol against r²SCAN+rVV10": {"on_each_member's_sign": {"agree": 4, "disagree": 0}, "on_each_pair's_order": {"agree": 6, "disagree": 0}, "mean_difference": -0.7, "mean_absolute_difference_as_percent_of_the_mean_size": 1.0, "mean_absolute_difference_in_changes_between_members_as_percent_of_their_mean_size": 8.8}, "LDA against r²SCAN+rVV10": {"on_each_member's_sign": {"agree": 4, "disagree": 0}, "on_each_pair's_order": {"agree": 6, "disagree": 0}, "mean_difference": -1.62, "mean_absolute_difference_as_percent_of_the_mean_size": 2.2, "mean_absolute_difference_in_changes_between_members_as_percent_of_their_mean_size": 23.3}}}]}